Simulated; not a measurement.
{"formula": "Fe3Ga", "space_group": "Fm-3m", "property": "cell", "units": {"volume": "Å³ per atom", "a": "Å"}, "notes": ["A calculated cell leaves out zero-point and thermal expansion, unless its method names them.", "The starting structure is a calculated one from the Materials Project, with 4 atoms in the primitive cell.", "Fe–Ga crystals of this composition are usually body-centred cubic, and only partly ordered. This is their fully ordered form, in Fm-3m, with the same cubic axes.", "Each ground state has the lowest of a few collinear magnetic orders, which needn't be the real crystal's.", "A method without structure_from relaxed the crystal itself. Its time sums all of its runs on this crystal, with any search of magnetic orders. A method with structure_from starts from that ground state, whose runs its time leaves out, and so does one with relaxed_again_from, which then relaxes the crystal by its own method. Runs on elements and free atoms, which many crystals share, are mostly left out too. Machines differ, so like runs' times can differ severalfold. K-points are counted before symmetry."], "calculated": {"the local density approximation": [{"method": "LDA", "program": "our DFT code", "values": {"volume": 10.94, "a": 5.594}, "magnetic_order": "ferromagnetic", "vCPU_hours": 0.7, "longest_run": "Our DFT code, LDA single point (8 atoms, 512 k-points, spin-polarised, light settings): 79 s on 4 vCPUs (Intel Xeon)"}], "GGAs": [{"method": "AM05", "program": "VASP 6.6.1", "values": {"volume": 11.33, "a": 5.66}, "magnetic_order": "ferromagnetic"}, {"method": "BLYP", "program": "our DFT code", "values": {"volume": 12.54, "a": 5.854}, "magnetic_order": "ferromagnetic", "vCPU_hours": 0.86, "longest_run": "Our DFT code, BLYP single point (8 atoms, 432 k-points, spin-polarised, light settings): 90 s on 4 vCPUs (Intel Xeon)"}, {"method": "PBE", "program": "our DFT code", "values": {"volume": 11.93, "a": 5.758}, "magnetic_order": "ferromagnetic", "vCPU_hours": 0.67, "longest_run": "Our DFT code, PBE single point (8 atoms, 432 k-points, spin-polarised, light settings): 92 s on 4 vCPUs (Intel Xeon)"}, {"method": "PBEsol", "program": "our DFT code", "values": {"volume": 11.37, "a": 5.666}, "magnetic_order": "ferromagnetic", "vCPU_hours": 0.66, "longest_run": "Our DFT code, PBEsol single point (8 atoms, 512 k-points, spin-polarised, light settings): 37 s on 4 vCPUs (Intel Xeon)"}, {"method": "revPBE", "program": "our DFT code", "values": {"volume": 12.28, "a": 5.813}, "magnetic_order": "ferromagnetic", "vCPU_hours": 0.62, "longest_run": "Our DFT code, revPBE single point (8 atoms, 432 k-points, spin-polarised, light settings): 96 s on 4 vCPUs (Intel Xeon)"}, {"method": "RPBE", "program": "our DFT code", "values": {"volume": 12.41, "a": 5.833}, "magnetic_order": "ferromagnetic", "vCPU_hours": 0.69, "longest_run": "Our DFT code, RPBE single point (8 atoms, 432 k-points, spin-polarised, light settings): 1.9 min on 4 vCPUs (Intel Xeon)"}], "GGAs with dispersion forces": [{"method": "BEEF-vdW", "program": "VASP 6.6.1", "values": {"volume": 12.29, "a": 5.815}, "magnetic_order": "ferromagnetic"}, {"method": "optB86b-vdW", "program": "VASP 6.6.1", "values": {"volume": 11.62, "a": 5.708}, "magnetic_order": "ferromagnetic"}, {"method": "optB88-vdW", "program": "VASP 6.6.1", "values": {"volume": 11.82, "a": 5.74}, "magnetic_order": "ferromagnetic"}, {"method": "PBE+D3", "program": "our DFT code", "values": {"volume": 11.57, "a": 5.699}, "magnetic_order": "ferromagnetic", "vCPU_hours": 0.7, "longest_run": "Our DFT code, PBE+D3 single point (4 atoms, 9×9×9 k-mesh, spin-polarised, light settings): 37 s on 4 vCPUs (Intel Xeon)"}, {"method": "rev-vdW-DF2", "program": "VASP 6.6.1", "values": {"volume": 11.65, "a": 5.713}, "magnetic_order": "ferromagnetic"}, {"method": "revPBE+D3", "program": "our DFT code", "values": {"volume": 11.5, "a": 5.687}, "magnetic_order": "ferromagnetic", "vCPU_hours": 0.6, "longest_run": "Our DFT code, revPBE+D3 single point (4 atoms, 9×9×9 k-mesh, spin-polarised, light settings): 32 s on 4 vCPUs (Intel Xeon)"}, {"method": "rVV10", "program": "VASP 6.6.1", "values": {"volume": 12.04, "a": 5.775}, "magnetic_order": "ferromagnetic"}, {"method": "vdW-DF-cx", "program": "VASP 6.6.1", "values": {"volume": 11.46, "a": 5.681}, "magnetic_order": "ferromagnetic"}, {"method": "vdW-DF2", "program": "VASP 6.6.1", "values": {"volume": 12.83, "a": 5.899}, "magnetic_order": "ferromagnetic"}, {"method": "vdW-DF3-opt2", "program": "VASP 6.6.1", "values": {"volume": 11.61, "a": 5.706}, "magnetic_order": "ferromagnetic"}], "meta-GGAs": [{"method": "LAK", "program": "VASP 6.6.1", "values": {"volume": 13.11, "a": 5.942}, "magnetic_order": "ferromagnetic"}, {"method": "MS2", "program": "VASP 6.6.1", "notes": ["In our tests on magnetic metals, MS2's runs in VASP on one structure settled in states up to 0.17 eV per atom apart."], "values": {"volume": 11.59, "a": 5.703}, "magnetic_order": "ferrimagnetic, undecided"}, {"method": "OFR2", "program": "VASP 6.6.1", "values": {"volume": 11.56, "a": 5.697}, "magnetic_order": "ferromagnetic"}, {"method": "revTPSS", "program": "VASP 6.6.1", "values": {"volume": 11.42, "a": 5.674}, "magnetic_order": "ferromagnetic"}, {"method": "r²SCAN", "program": "our DFT code", "values": {"volume": 12.16, "a": 5.794}, "magnetic_order": "ferromagnetic", "vCPU_hours": 0.75, "longest_run": "Our DFT code, r²SCAN relaxation (16 atoms, 210 k-points, spin-polarised, 11 steps): 44 s on 16 vCPUs (Intel Xeon)"}, {"method": "r²SCAN", "program": "VASP 6.6.1", "values": {"volume": 12.13, "a": 5.789}, "magnetic_order": "ferromagnetic"}, {"method": "r²SCAN+D3", "program": "our DFT code", "values": {"volume": 11.98, "a": 5.766}, "magnetic_order": "ferromagnetic", "vCPU_hours": 0.74, "longest_run": "Our DFT code, r²SCAN+D3 relaxation (16 atoms, 210 k-points, spin-polarised, 10 steps): 29 s on 16 vCPUs (Intel Xeon)"}, {"method": "r²SCAN+D4", "program": "our DFT code", "values": {"volume": 12.04, "a": 5.775}, "magnetic_order": "ferromagnetic", "vCPU_hours": 0.74, "longest_run": "Our DFT code, r²SCAN+D4 relaxation (16 atoms, 210 k-points, spin-polarised, 11 steps): 28 s on 16 vCPUs (AMD EPYC)"}, {"method": "r²SCAN+rVV10", "program": "our DFT code", "values": {"volume": 12.02, "a": 5.772}, "magnetic_order": "ferromagnetic", "vCPU_hours": 0.76, "longest_run": "Our DFT code, r²SCAN+rVV10 relaxation (16 atoms, 210 k-points, spin-polarised, 10 steps): 32 s on 16 vCPUs (Intel Xeon)"}], "hybrid functionals": [{"method": "B3LYP", "program": "our DFT code", "values": {"volume": 13.15, "a": 5.948}, "magnetic_order": "ferromagnetic, undecided", "vCPU_hours": 14, "longest_run": "Our DFT code, B3LYP relaxation (8 atoms, 256 k-points, spin-polarised, 6 steps): 20 min on 16 vCPUs (AMD EPYC)"}, {"method": "HSE06", "program": "our DFT code", "values": {"volume": 12.92, "a": 5.912}, "magnetic_order": "ferromagnetic, undecided", "vCPU_hours": 7.6, "longest_run": "Our DFT code, HSE06 relaxation (8 atoms, 256 k-points, spin-polarised, 6 steps): 13 min on 16 vCPUs (AMD EPYC)"}, {"method": "HSE06+D3", "program": "our DFT code", "values": {"volume": 12.39, "a": 5.83}, "magnetic_order": "ferromagnetic", "vCPU_hours": 9.1, "longest_run": "Our DFT code, HSE06+D3 relaxation (8 atoms, 256 k-points, spin-polarised, 7 steps): 20 min on 16 vCPUs (Intel Xeon)"}, {"method": "HSEsol", "program": "our DFT code", "values": {"volume": 12.42, "a": 5.835}, "magnetic_order": "ferromagnetic", "vCPU_hours": 7.1, "longest_run": "Our DFT code, HSEsol relaxation (8 atoms, 256 k-points, spin-polarised, 5 steps): 11 min on 16 vCPUs (Intel Xeon)"}, {"method": "PBE0", "program": "our DFT code", "values": {"volume": 12.91, "a": 5.911}, "magnetic_order": "ferromagnetic", "vCPU_hours": 14, "longest_run": "Our DFT code, PBE0 single point (8 atoms, 256 k-points, spin-polarised): 16 min on 16 vCPUs (AMD EPYC)"}, {"method": "r²SCAN0", "program": "our DFT code", "values": {"volume": 12.81, "a": 5.895}, "magnetic_order": "ferromagnetic, undecided", "vCPU_hours": 18, "longest_run": "Our DFT code, r²SCAN0 relaxation (8 atoms, 256 k-points, spin-polarised, 8 steps): 37 min on 16 vCPUs (AMD EPYC)"}, {"method": "r²SCANh", "program": "our DFT code", "values": {"volume": 12.55, "a": 5.856}, "magnetic_order": "ferromagnetic", "vCPU_hours": 12, "longest_run": "Our DFT code, r²SCANh single point (8 atoms, 256 k-points, spin-polarised): 19 min on 16 vCPUs (Intel Xeon)"}]}, "without_a_value": [{"methods": ["PBE+U in our DFT code"], "why": "Our set-up doesn't run it: PBE+U's Hubbard U and elements' energies were fitted to oxides, and don't hold in an alloy."}, {"methods": ["SCAN in VASP"], "why": "Our set-up doesn't run it."}]}